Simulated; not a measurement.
{"formula": "YScSbTe", "space_group": "R3m", "property": "optical response and colour of a metal", "method": {"name": "r²SCAN+rVV10", "program": "dft", "known_error": "In our tests on 21 metals, its reflectance near 633 nm missed the measured one by 4 percentage points in the median, but by 19 to 28 in copper, TiN and AuAl₂, and in an earlier test by 38 in VN."}, "notes": ["The spectrum is that of independent particles, without local fields or spin–orbit coupling. The free electrons' damping isn't calculated, but taken as 0.1 eV. The transitions between bands are smeared by 0.1 eV, and their lifetimes, which would smooth peaks and dips, are left out.", "A reflectance is a flat surface's at normal incidence, and the colour is that of its mirror reflection in daylight. They and ε are means over polarisations. The film is free-standing and has that mean ε, and the sunlight is AM1.5G. The sphere is far smaller than the wavelength, and a value for a range is a mean over photon energy.", "These are the figures of the magnetic order that is given, and can change much with that order. The plasma energy and colour can be far off if the moments are false.", "The lowest plasmon is taken as the first energy at which ε₁ rises through zero with an ε₂ under 2, or under 5 if that zero is sharp. The strongest peak of energy loss can lie far higher. Over 8 eV ε₁ often grazes zero, so the plasmon can be many eV wide, and another zero could have counted. Its energy hasn't been tested against measurement."], "caution": "The crystal's structure or ground state is in some doubt; see the notes after the results.", "values": {"unscreened_plasma_energy_of_free_electrons_eV": 2.52, "least_unscreened_plasma_energy_over_polarisations_eV": 1.73, "polarisation_of_plasmon_and_onset": "across c", "lowest_plasmon_eV": 15.68, "interband_onset_eV": 0.39, "reflectance_percent": {"450 nm": 35, "550 nm": 37, "633 nm": 35, "650 nm": 35}, "permittivity_at_633_nm": {"ε1": 8.3, "ε2": 9.0}, "interband_ε2": {"0.5 eV": 4.5, "0.75 eV": 13, "1 eV": 14, "1.25 eV": 13, "1.5 eV": 7.9, "2 eV": 8.8, "3 eV": 9.9, "5 eV": 8.0}, "colour_CIELAB": {"L*": 67, "a*": -2, "b*": 1, "C*": 2}, "sunlight_absorbed_by_an_opaque_piece_percent": 62, "daylight_through_a_10_nm_film_percent": 39, "width_of_hyperbolic_range_eV": 0.09, "absorption_of_a_small_sphere_in_water_um2_per_um3": {"400 to 700 nm": 12, "700 to 1350 nm": 6.8}, "mean_interband_ε2_from_800_to_2500_nm": 12}, "structure": {"cell": {"a": 4.164, "c": 21.929}, "sites": [["Y", "3a", 0, 0, 0], ["Sc", "3a", 0, 0, 0.1771], ["Sb", "3a", 0, 0, 0.5811], ["Te", "3a", 0, 0, 0.7605]], "relaxed_in": "r²SCAN+rVV10", "starting_structure": "a calculated one from the Alexandria database"}, "ground_state": {"method": "r²SCAN+rVV10", "program": "dft", "energy_above_hull_meV_per_atom": 69, "magnetic_order": "ferromagnetic", "kind_of_order_is_decided_in_this_method": false}, "notes_on_the_results": {"notes": ["The free electrons' plasma energy is 2.52 eV (2.8 across c and 1.7 along c). The plasmon is given for light polarised across c, where the crystal conducts best. That polarisation's ε₁ first rises through zero at 0.57 eV, but with an ε₂ of 13 that is too damped to count as a plasmon. The lowest zero that is sharp, or has little loss, is the plasmon at 15.68 eV.", "Up to 8 eV, the mean ε₂ of the transitions between bands has local peaks of 14 at 0.9 eV and 12 at 3.8 eV. For light polarised across c, the ε₂ of the transitions between bands first reaches 1 at 0.39 eV. A clear window, in which it stays under 1 just above the plasmon, is looked for only where the plasmon lies under 5 eV.", "At 633 nm, depending on the polarisation, it reflects 33% across c and 38% along c, a contrast of 4 points by the unrounded values.", "Between 0.5 and 5 eV, a small sphere of it in water absorbs with its most prominent peak at 1.44 eV, where its cross-section for each volume is 8.6 μm² per μm³ and ε is 3.5 + 13i for the polarisation that absorbs most. By 5 eV that cross-section has risen further, to 49. The sphere's plasmon needs ε₁ near −3.5 and a small ε₂.", "From 0.37 eV to 0.46 eV the crystal is hyperbolic: ε₁ is negative for one polarisation and positive for another, and in both larger in size than ε₂. The loss matters least at 0.40 eV, where ε is −25 + 13i across c and 10 + 5.2i along c. Its lower end is set by the positive ε₁, and just beyond it ε is 5.2 + 6.3i along c. Its upper end is set by the negative ε₁, and just beyond it ε is −11 + 11i across c.", "The remaining notes are on the crystal's structure and ground state.", "The magnetic order is undecided, since the lowest states are too close to rank with confidence. DFT often gives a metal weak moments that the real one lacks, so this one's may not be real."]}, "run_times": {"this_property": ["r²SCAN+rVV10 single point with independent-particle optics (4 atoms, 2,048 k-points, 68 bands, k·p interpolation between the k-points, spin-polarised): 57 s on 16 vCPUs (AMD EPYC)."]}}